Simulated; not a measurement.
{"formula": "Mo2AsP3", "space_group": "Cm", "property": "relaxed structure and formation energy", "method": {"name": "r²SCAN", "program": "dft", "known_error": "On compounds other than oxides and halides in our tests, it missed measured formation enthalpies by 0.06 eV per atom and volumes by 1.6% on average. Its competing phases and elements may have used any of our builds. Put on one zero, their energies agreed within 0.13 meV per atom in nine of ten, but about one magnetic run in fifty ended in another state."}, "notes": ["A learned potential took the relaxation's first steps, and DFT finished it. No distortion of lower symmetry was looked for, except any that an order of spins or orbitals brings, so the crystal may be unstable against one.", "The hull is built from a list of measured and predicted phases of these elements, in the same method. Most of those were relaxed by a learned potential and then loosely by DFT, which in a few left the potential's cell as it was.", "In our tests the cohesive energies of 22 transition metals missed by 0.4 eV per atom on average, and a compound carries its elements' errors in proportion.", "The states at the Fermi level are averaged over about 0.1 eV.", "A label such as Mo1 counts that element's sites, in the structure's order.", "Our list of phases has no other structure of this formula, so none was compared.", "The relaxed crystal is itself among the listed phases, one from the Materials Project."], "values": {"formation_energy_eV_per_atom": -0.485, "energy_above_hull_meV_per_atom": 31, "cohesive_energy_eV_per_atom": 4.53, "band_gap_eV": 0.0, "states_at_fermi_level_per_eV_per_atom": 0.17, "unenhanced_sommerfeld_coefficient_mJ_per_K2_per_mol_of_atoms": 0.39, "density_g_per_cm3": 6.51, "volume_Å3_per_atom": 15.3, "magnetic_order": "none", "dimensions_of_bonding": 3, "is_polar": true, "nearest_neighbours_Å": {"P–P": 2.19, "As–P": 2.26, "Mo–P": 2.46}, "neighbours": {"Mo1": "5 P (2 at 2.46, 2 at 2.48 and 1 at 2.57 Å), 2 As at 2.58 Å and 4 Mo (2 at 3.18, 1 at 3.26 and 1 at 3.29 Å)", "Mo2": "6 P (2 at 2.48 and 4 at 2.52 Å), 1 As at 2.57 Å and 4 Mo (2 at 3.18, 1 at 3.26 and 1 at 3.29 Å)", "As": "1 P at 2.26 Å and 3 Mo (1 at 2.57 and 2 at 2.58 Å)", "P1": "1 As at 2.26 Å and 4 Mo (2 at 2.46 and 2 at 2.48 Å)", "P2": "1 P at 2.19 Å and 4 Mo (2 at 2.48 and 2 at 2.52 Å)", "P3": "1 P at 2.19 Å and 3 Mo (2 at 2.52 and 1 at 2.57 Å)"}, "lowest_mixture_of_other_formulas": [{"formula": "MoP2", "space_group": "Cmc2_1", "share_of_atoms": 0.5, "formation_energy_eV_per_atom": -0.559, "structure_is_from": "the Materials Project"}, {"formula": "MoP", "space_group": "P-6m2", "share_of_atoms": 0.333, "formation_energy_eV_per_atom": -0.709, "structure_is_from": "the Materials Project"}, {"formula": "As", "share_of_atoms": 0.167}], "energy_above_that_mixture_meV_per_atom": 31}, "structure": {"cell": {"a": 11.361, "b": 3.182, "c": 5.079, "beta": 90.8}, "sites": [["Mo", "2a", 0, 0, 0], ["Mo", "2a", 0.1818, 0, 0.5093], ["As", "2a", 0.388, 0, 0.3082], ["P", "2a", 0.5253, 0, 0.6345], ["P", "2a", 0.6588, 0, 0.1267], ["P", "2a", 0.789, 0, 0.8123]], "relaxed_in": "r²SCAN", "before_relaxation": {"source": "a calculated one from the Materials Project", "space_group": "Cm", "cell": {"a": 11.43, "b": 3.181, "c": 5.097, "beta": 90.83}, "sites": [["Mo", "2a", 0, 0, 0], ["Mo", "2a", 0.1818, 0, 0.5098], ["As", "2a", 0.3864, 0, 0.3072], ["P", "2a", 0.5247, 0, 0.6342], ["P", "2a", 0.6594, 0, 0.1256], ["P", "2a", 0.7904, 0, 0.8109]]}}, "notes_on_the_results": {"notes": ["Through its 5 P, Mo1 shares edges with 4 Mo, and corners with 6 Mo (Mo–P–Mo 132 to 134°). Through its 6 P, Mo2 shares faces with 2 Mo, edges with 2 Mo, and corners with 6 Mo (Mo–P–Mo 132 to 134°). That count leaves out As.", "The formation energy is relative to bcc Mo, black As (not its usual form) and black P (measured enthalpies usually start from red P or else from white P, which lies higher).", "No lower state came from starting with parallel spins.", "It has no gap, as the valence and conduction bands overlap, by at least 0.68 eV."]}, "run_times": {"relaxation_and_ground_state": ["The learned potential PET-MAD, first guess at the structure, which DFT may not use (6 atoms): 11 s on 4 vCPUs (AMD EPYC).", "r²SCAN single point, 5 runs (6 atoms): from 12 s (360 k-points, light settings) to 34 s (1,080 k-points) on 4 vCPUs (AMD EPYC), summing to 94 s.", "r²SCAN relaxation, 2 runs (6 atoms): 12 s (432 k-points, 6 steps) and 16 s (1,080 k-points, 5 steps) on 16 vCPUs (AMD EPYC).", "r²SCAN single point with band energies, 2 runs (6 atoms, 480 k-points): 15 s (bands at 655 k-points) and 16 s (bands at 2,123 k-points) on 16 vCPUs (AMD EPYC).", "r²SCAN single point with band energies, 2 runs (6 atoms, 480 k-points): 13 s (bands at 46 k-points) and 13 s (bands at 15 k-points) on 4 vCPUs (AMD EPYC).", "Together these used 24 vCPU-minutes."]}}